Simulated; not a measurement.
{"material": "amorphous Ga₀.₈Mg₀.₂O₁.₄ on Si", "family": "amorphous insulators on silicon, germanium and other cubic channels", "design": {"channel": "Si", "host": "Ga", "guest": "Mg", "share": 0.2, "nitrogen": 0}, "what": "one periodic stack of amorphous Ga₀.₈Mg₀.₂O₁.₄ and Si(001), with two interfaces", "formula": "Ga44Mg11O93Si88", "method": "A stack is periodic, with two abrupt interfaces on Si(001), and has no native oxide, interlayer, hydrogen or fixed charge. The insulator has just enough extra anions to take the electrons of the faces' cut bonds. The insulator was melted and quenched between the faces by the learned potential PET-MAD, with every mass set to 25 u, under restraints that keep the channel whole, its back bonds free of anions, the anions apart and the film unpolarised. Then r²SCAN relaxed it for up to about eight steps at one k-point, with the channel's inner planes held, and lined up the two sides by the potentials at their atoms. The insulator's edges are medians over 6 cells of the glass alone, which PET-MAD quenched and r²SCAN relaxed. They are from PBE0 with 1/ε∞ of exact exchange, in one snapshot of PET-MAD's zero-point and 300 K vibrations. The channel's edges are HSE06's at r²SCAN's lattice, with the valence edge raised as spin–orbit coupling raises r²SCAN's. The code is our DFT code, but for the channel's lattice and spin–orbit shift and the glass's ε∞, which are VASP's.", "check_against_measurements": {"summary": "This method failed its check, against internal photoemission from one group on 12 channels and photoemission from seven groups on silicon. Between channels, a change in the insulator's conduction edge over the channel's valence edge was 0.68 eV off (root mean square), where 0.5 was allowed and predicting no change gives 0.70. A change of insulator was 0.69 eV off for electrons, against 0.64, and 0.87 for holes, against 0.92. Without silica, both were about twice as far off as predicting no change. Against internal photoemission, the conduction edges of insulators other than silica lay 0.5 eV too low on silicon, on average, and 0.5 eV too high on germanium. Barriers for holes were 0.7 eV too high on average, and Al₂O₃'s and HfO₂'s on silicon 0.9 to 2.3 eV too high. Nine of the alloy channels weren't compared, SiGe among them. The channel's gap, which the barrier for electrons subtracts, is unchecked, as are the density, the permittivity and the bonds.", "properties": {}}, "caveats": ["The potential feels no long-range field, and it sets where the ions near the interface end up, and so the interface's dipole. Melting eight pairs again in r²SCAN moved their mean barriers by up to 0.7 eV, and the standard errors leave that out.", "A stack has a gap if r²SCAN gives it over 0.3 eV at its one k-point. The others are averaged in, and the mean is unsound if they are the majority.", "By our own rule, a cell is partly crystallised if its cations' strongest Bragg peak is over half a perfect crystal's. Glassy ones have 0.15 to 0.4 of it, and some lie between.", "The hybrid's gaps of these glasses can miss those of real films by about 2 eV either way. Silica's is 9.9 eV against a measured 8.9 (Afanas'ev and Stesmans, 2000)."], "this_stack": {"electron_barrier_ev": null, "hole_barrier_ev": null, "r2scan_gap_at_one_k_point_ev": 0.114}, "mean_of_all_stacks": {"electron_barrier_ev": null, "hole_barrier_ev": null, "percent_with_a_gap": 10.0}, "partly_crystallised": false, "strongest_bragg_peak_of_the_cations": 0.194, "mean_atom_of_the_channel_faces": {"bonds_to_insulator_anions": 2.062, "bonds_to_insulator_cations": 0.062, "bonds_along_the_face": 0.0, "share_with_under_four_bonds": 0.0}, "largest_force_left_ev_angstrom": 0.128, "quench_ps": 13.8, "structure_from_learned_potential": {"lattice_angstrom": [[10.88, 0.0, 0.0], [0.0, 10.88, 0.0], [0.0, 0.0, 31.328]], "sites_fractional": [["Si", 0.9636, 0.9774, 0.4391], ["Si", 0.28, 0.2768, 0.4365], ["Si", 0.9749, 0.4723, 0.4344], ["Si", 0.2838, 0.7594, 0.4365], ["Si", 0.4781, 0.9842, 0.4286], ["Si", 0.7642, 0.2672, 0.4388], ["Si", 0.4963, 0.4797, 0.4346], ["Si", 0.7464, 0.7783, 0.4336], ["Si", 0.1264, 0.3733, 0.3929], ["Si", 0.3682, 0.1295, 0.3902], ["Si", 0.1242, 0.8722, 0.3983], ["Si", 0.3859, 0.6231, 0.3907], ["Si", 0.6278, 0.3678, 0.3906], ["Si", 0.8726, 0.1254, 0.3934], ["Si", 0.6213, 0.8812, 0.3854], ["Si", 0.8652, 0.6248, 0.3951], ["Si", 0.0011, 0.2477, 0.3489], ["Si", 0.2425, 0.9971, 0.3495], ["Si", 0.9996, 0.7481, 0.3511], ["Si", 0.2501, 0.5016, 0.3486], ["Si", 0.5006, 0.2473, 0.347], ["Si", 0.7524, 0.0064, 0.3464], ["Si", 0.5006, 0.7485, 0.3454], ["Si", 0.7484, 0.4999, 0.3482], ["Si", 0.125, 0.125, 0.3039], ["Si", 0.375, 0.375, 0.3039], ["Si", 0.125, 0.625, 0.3039], ["Si", 0.375, 0.875, 0.3039], ["Si", 0.625, 0.125, 0.3039], ["Si", 0.875, 0.375, 0.3039], ["Si", 0.625, 0.625, 0.3039], ["Si", 0.875, 0.875, 0.3039], ["Si", 0.0, 0.0, 0.2605], ["Si", 0.25, 0.25, 0.2605], ["Si", 0.0, 0.5, 0.2605], ["Si", 0.25, 0.75, 0.2605], ["Si", 0.5, 0.0, 0.2605], ["Si", 0.75, 0.25, 0.2605], ["Si", 0.5, 0.5, 0.2605], ["Si", 0.75, 0.75, 0.2605], ["Si", 0.125, 0.375, 0.2171], ["Si", 0.375, 0.125, 0.2171], ["Si", 0.125, 0.875, 0.2171], ["Si", 0.375, 0.625, 0.2171], ["Si", 0.625, 0.375, 0.2171], ["Si", 0.875, 0.125, 0.2171], ["Si", 0.625, 0.875, 0.2171], ["Si", 0.875, 0.625, 0.2171], ["Si", 0.0, 0.25, 0.1736], ["Si", 0.25, 0.0, 0.1736], ["Si", 0.0, 0.75, 0.1736], ["Si", 0.25, 0.5, 0.1736], ["Si", 0.5, 0.25, 0.1736], ["Si", 0.75, 0.0, 0.1736], ["Si", 0.5, 0.75, 0.1736], ["Si", 0.75, 0.5, 0.1736], ["Si", 0.125, 0.125, 0.1302], ["Si", 0.375, 0.375, 0.1302], ["Si", 0.125, 0.625, 0.1302], ["Si", 0.375, 0.875, 0.1302], ["Si", 0.625, 0.125, 0.1302], ["Si", 0.875, 0.375, 0.1302], ["Si", 0.625, 0.625, 0.1302], ["Si", 0.875, 0.875, 0.1302], ["Si", 0.0051, 0.996, 0.0865], ["Si", 0.246, 0.2525, 0.0827], ["Si", 0.0046, 0.4952, 0.0847], ["Si", 0.2515, 0.7511, 0.0864], ["Si", 0.4969, 0.0025, 0.0839], ["Si", 0.7511, 0.2479, 0.0863], ["Si", 0.5003, 0.501, 0.0879], ["Si", 0.756, 0.7473, 0.0891], ["Si", 0.1196, 0.3762, 0.0338], ["Si", 0.3716, 0.1281, 0.0371], ["Si", 0.1292, 0.8723, 0.043], ["Si", 0.383, 0.6315, 0.0436], ["Si", 0.6311, 0.3819, 0.0454], ["Si", 0.8791, 0.1221, 0.0433], ["Si", 0.6353, 0.8731, 0.0462], ["Si", 0.8827, 0.6283, 0.0452], ["Si", 0.002, 0.2172, 0.9913], ["Si", 0.2513, 0.0793, 0.9746], ["Si", 0.994, 0.7614, 0.9993], ["Si", 0.2773, 0.4986, 0.9983], ["Si", 0.489, 0.2839, 0.0016], ["Si", 0.7871, 0.965, 0.0036], ["Si", 0.5411, 0.7286, 0.003], ["Si", 0.7431, 0.5201, 0.0026], ["Mg", 0.596, 0.651, 0.6957], ["Ga", 0.5629, 0.1668, 0.9051], ["O", 0.7286, 0.0252, 0.5438], ["Ga", 0.6326, 0.9322, 0.5843], ["O", 0.6545, 0.7589, 0.474], ["O", 0.389, 0.8686, 0.4506], ["O", 0.5104, 0.9272, 0.8148], ["O", 0.2505, 0.3636, 0.8798], ["Mg", 0.7023, 0.1806, 0.6438], ["O", 0.3042, 0.2276, 0.6971], ["Mg", 0.3841, 0.3636, 0.923], ["Ga", 0.9004, 0.969, 0.7617], ["Ga", 0.4437, 0.2452, 0.6661], ["O", 0.5679, 0.6404, 0.8208], ["O", 0.708, 0.7823, 0.5973], ["O", 0.444, 0.2315, 0.8684], ["O", 0.9818, 0.4679, 0.8856], ["O", 0.4763, 0.7039, 0.7401], ["O", 0.0398, 0.0458, 0.7832], ["O", 0.8691, 0.2376, 0.6474], ["Ga", 0.4799, 0.5598, 0.7732], ["Ga", 0.5582, 0.3681, 0.5803], ["Ga", 0.8487, 0.6184, 0.6681], ["Ga", 0.5421, 0.7881, 0.8459], ["O", 0.2937, 0.2566, 0.7875], ["O", 0.8086, 0.4565, 0.9636], ["O", 0.6011, 0.2436, 0.6888], ["O", 0.3091, 0.7916, 0.8009], ["Ga", 0.9421, 0.5376, 0.532], ["Ga", 0.8728, 0.7407, 0.5821], ["O", 0.0646, 0.2283, 0.7175], ["Mg", 0.8443, 0.8494, 0.8478], ["Ga", 0.6288, 0.8878, 0.9282], ["O", 0.6152, 0.523, 0.5688], ["O", 0.562, 0.1679, 0.7853], ["O", 0.5707, 0.5193, 0.4764], ["Ga", 0.1698, 0.3206, 0.6828], ["Ga", 0.2175, 0.6591, 0.8138], ["Ga", 0.8405, 0.0971, 0.9147], ["Mg", 0.8163, 0.3594, 0.9148], ["O", 0.2499, 0.7734, 0.698], ["O", 0.9524, 0.8315, 0.6428], ["O", 0.7222, 0.1995, 0.8901], ["O", 0.8813, 0.0116, 0.7047], ["O", 0.3016, 0.1755, 0.9377], ["O", 0.0982, 0.1941, 0.8663], ["O", 0.49, 0.2623, 0.538], ["Ga", 0.8128, 0.8927, 0.6671], ["Ga", 0.3633, 0.0104, 0.5933], ["Ga", 0.19, 0.5613, 0.5119], ["Mg", 0.3212, 0.7563, 0.6379], ["Mg", 0.5105, 0.8619, 0.503], ["Ga", 0.8584, 0.5538, 0.8506], ["O", 0.0809, 0.4, 0.7996], ["O", 0.5092, 0.4728, 0.7214], ["O", 0.6832, 0.822, 0.8778], ["O", 0.8913, 0.2566, 0.8233], ["Ga", 0.3635, 0.9283, 0.9092], ["O", 0.3159, 0.989, 0.7561], ["O", 0.871, 0.5389, 0.792], ["Ga", 0.6613, 0.3857, 0.7141], ["Ga", 0.0694, 0.9139, 0.6122], ["O", 0.8696, 0.3726, 0.4491], ["O", 0.8875, 0.8118, 0.7841], ["O", 0.4816, 0.6442, 0.645], ["O", 0.0802, 0.0699, 0.6395], ["O", 0.0357, 0.5164, 0.4802], ["O", 0.5236, 0.7288, 0.543], ["O", 0.0831, 0.6197, 0.5528], ["O", 0.1066, 0.1119, 0.9817], ["O", 0.2551, 0.6822, 0.4794], ["O", 0.5138, 0.8031, 0.9586], ["Ga", 0.951, 0.6683, 0.7633], ["O", 0.9602, 0.8852, 0.5642], ["Ga", 0.1144, 0.1858, 0.5963], ["O", 0.7101, 0.2206, 0.4835], ["O", 0.6928, 0.998, 0.6402], ["O", 0.9106, 0.6033, 0.6148], ["O", 0.4475, 0.3727, 0.6271], ["O", 0.9258, 0.6988, 0.8679], ["Ga", 0.5749, 0.5017, 0.856], ["O", 0.8598, 0.87, 0.4466], ["O", 0.9222, 0.2223, 0.9448], ["O", 0.3227, 0.531, 0.7974], ["Ga", 0.5672, 0.6702, 0.5962], ["O", 0.5434, 0.027, 0.4729], ["O", 0.2359, 0.892, 0.6035], ["O", 0.888, 0.8642, 0.9869], ["O", 0.0413, 0.695, 0.9563], ["O", 0.965, 0.1568, 0.5675], ["O", 0.723, 0.5146, 0.6835], ["Mg", 0.3836, 0.5057, 0.6649], ["O", 0.7387, 0.004, 0.953], ["Ga", 0.2311, 0.4091, 0.7718], ["O", 0.7586, 0.0265, 0.7881], ["O", 0.1897, 0.6397, 0.872], ["Mg", 0.104, 0.5034, 0.6014], ["Ga", 0.9012, 0.0248, 0.5354], ["Ga", 0.3383, 0.6262, 0.9042], ["Ga", 0.096, 0.3655, 0.8592], ["Ga", 0.317, 0.2773, 0.5322], ["O", 0.2548, 0.4326, 0.5425], ["O", 0.5382, 0.2638, 0.9521], ["O", 0.6949, 0.2664, 0.5886], ["O", 0.2588, 0.5579, 0.9505], ["O", 0.2181, 0.5893, 0.645], ["O", 0.9582, 0.4035, 0.5652], ["O", 0.2164, 0.4609, 0.715], ["O", 0.7312, 0.469, 0.8722], ["Ga", 0.6004, 0.1323, 0.5173], ["Ga", 0.5314, 0.9721, 0.6662], ["O", 0.2645, 0.151, 0.572], ["O", 0.2644, 0.9419, 0.9543], ["O", 0.2495, 0.2189, 0.4824], ["O", 0.6372, 0.6209, 0.988], ["O", 0.9849, 0.037, 0.4854], ["Ga", 0.0435, 0.631, 0.9044], ["Ga", 0.1533, 0.6288, 0.7004], ["O", 0.4037, 0.7774, 0.884], ["O", 0.7804, 0.3208, 0.7507], ["O", 0.8158, 0.6468, 0.5301], ["O", 0.5167, 0.0056, 0.9097], ["O", 0.5391, 0.4123, 0.8073], ["O", 0.75, 0.752, 0.6888], ["Ga", 0.2665, 0.1856, 0.8795], ["Ga", 0.5946, 0.0081, 0.7709], ["Ga", 0.9697, 0.1407, 0.679], ["O", 0.381, 0.3884, 0.9873], ["O", 0.2869, 0.0164, 0.8632], ["Ga", 0.6418, 0.624, 0.515], ["O", 0.4966, 0.9972, 0.553], ["Ga", 0.3526, 0.8195, 0.7413], ["O", 0.9079, 0.008, 0.8709], ["Ga", 0.918, 0.3724, 0.7796], ["Ga", 0.9872, 0.1154, 0.8329], ["Mg", 0.2105, 0.1321, 0.7463], ["O", 0.4739, 0.8724, 0.6232], ["Ga", 0.8641, 0.287, 0.5886], ["O", 0.4525, 0.0986, 0.6372], ["Ga", 0.4506, 0.2688, 0.8094], ["Mg", 0.7314, 0.2085, 0.7997], ["O", 0.4625, 0.514, 0.8984], ["O", 0.3805, 0.3871, 0.4465], ["Ga", 0.3381, 0.9548, 0.8127], ["O", 0.9793, 0.6166, 0.7068], ["O", 0.1175, 0.6539, 0.768], ["O", 0.5484, 0.9383, 0.721], ["O", 0.126, 0.3324, 0.6272]]}, "structure_after_r2scan": {"lattice_angstrom": [[10.88, 0.0, 0.0], [0.0, 10.88, 0.0], [0.0, 0.0, 31.328]], "sites_fractional": [["Si", 0.9632, 0.9753, 0.4382], ["Si", 0.2793, 0.2761, 0.4345], ["Si", 0.9747, 0.4713, 0.433], ["Si", 0.2826, 0.761, 0.4365], ["Si", 0.4792, 0.985, 0.4268], ["Si", 0.7666, 0.2662, 0.4395], ["Si", 0.4936, 0.4807, 0.4354], ["Si", 0.7478, 0.7771, 0.432], ["Si", 0.1258, 0.373, 0.392], ["Si", 0.3689, 0.1301, 0.389], ["Si", 0.1237, 0.872, 0.3985], ["Si", 0.3842, 0.6233, 0.3915], ["Si", 0.6279, 0.3686, 0.3926], ["Si", 0.8728, 0.1248, 0.3938], ["Si", 0.6217, 0.8804, 0.3845], ["Si", 0.8656, 0.6238, 0.3944], ["Si", 0.0, 0.2468, 0.3484], ["Si", 0.2426, 0.9961, 0.3491], ["Si", 0.9997, 0.7482, 0.3507], ["Si", 0.2505, 0.5018, 0.3483], ["Si", 0.5026, 0.2492, 0.347], ["Si", 0.7527, 0.0068, 0.346], ["Si", 0.4993, 0.7473, 0.3453], ["Si", 0.7476, 0.4984, 0.3482], ["Si", 0.125, 0.125, 0.3039], ["Si", 0.375, 0.375, 0.3039], ["Si", 0.125, 0.625, 0.3039], ["Si", 0.375, 0.875, 0.3039], ["Si", 0.625, 0.125, 0.3039], ["Si", 0.875, 0.375, 0.3039], ["Si", 0.625, 0.625, 0.3039], ["Si", 0.875, 0.875, 0.3039], ["Si", 0.0, 0.0, 0.2605], ["Si", 0.25, 0.25, 0.2605], ["Si", 0.0, 0.5, 0.2605], ["Si", 0.25, 0.75, 0.2605], ["Si", 0.5, 0.0, 0.2605], ["Si", 0.75, 0.25, 0.2605], ["Si", 0.5, 0.5, 0.2605], ["Si", 0.75, 0.75, 0.2605], ["Si", 0.125, 0.375, 0.2171], ["Si", 0.375, 0.125, 0.2171], ["Si", 0.125, 0.875, 0.2171], ["Si", 0.375, 0.625, 0.2171], ["Si", 0.625, 0.375, 0.2171], ["Si", 0.875, 0.125, 0.2171], ["Si", 0.625, 0.875, 0.2171], ["Si", 0.875, 0.625, 0.2171], ["Si", 0.0, 0.25, 0.1736], ["Si", 0.25, 0.0, 0.1736], ["Si", 0.0, 0.75, 0.1736], ["Si", 0.25, 0.5, 0.1736], ["Si", 0.5, 0.25, 0.1736], ["Si", 0.75, 0.0, 0.1736], ["Si", 0.5, 0.75, 0.1736], ["Si", 0.75, 0.5, 0.1736], ["Si", 0.125, 0.125, 0.1302], ["Si", 0.375, 0.375, 0.1302], ["Si", 0.125, 0.625, 0.1302], ["Si", 0.375, 0.875, 0.1302], ["Si", 0.625, 0.125, 0.1302], ["Si", 0.875, 0.375, 0.1302], ["Si", 0.625, 0.625, 0.1302], ["Si", 0.875, 0.875, 0.1302], ["Si", 0.0059, 0.9941, 0.0866], ["Si", 0.2446, 0.2535, 0.0827], ["Si", 0.0024, 0.4968, 0.0854], ["Si", 0.247, 0.755, 0.0864], ["Si", 0.4954, 0.004, 0.0844], ["Si", 0.7488, 0.2492, 0.0866], ["Si", 0.4995, 0.5016, 0.0876], ["Si", 0.7552, 0.7484, 0.0894], ["Si", 0.1148, 0.3772, 0.0342], ["Si", 0.3706, 0.1294, 0.0371], ["Si", 0.14, 0.8861, 0.0408], ["Si", 0.3792, 0.6341, 0.0443], ["Si", 0.6312, 0.3831, 0.0447], ["Si", 0.8758, 0.1216, 0.0446], ["Si", 0.6319, 0.8741, 0.047], ["Si", 0.883, 0.631, 0.0457], ["Si", 0.9971, 0.2172, 0.9927], ["Si", 0.2465, 0.0773, 0.977], ["Si", 0.9979, 0.7662, 0.0024], ["Si", 0.2725, 0.4997, 0.9999], ["Si", 0.4849, 0.2862, 0.0023], ["Si", 0.7859, 0.9633, 0.005], ["Si", 0.5383, 0.7292, 0.0042], ["Si", 0.7441, 0.5244, 0.004], ["Mg", 0.5923, 0.6493, 0.6961], ["Ga", 0.5521, 0.1671, 0.9057], ["O", 0.7231, 0.0143, 0.5436], ["Ga", 0.6208, 0.9104, 0.5799], ["O", 0.6555, 0.755, 0.4727], ["O", 0.3894, 0.8703, 0.4495], ["O", 0.5022, 0.9301, 0.8146], ["O", 0.2416, 0.3605, 0.8803], ["Mg", 0.6987, 0.1751, 0.6413], ["O", 0.3026, 0.237, 0.6957], ["Mg", 0.3716, 0.3615, 0.9244], ["Ga", 0.8893, 0.9685, 0.7598], ["Ga", 0.4391, 0.2415, 0.663], ["O", 0.5589, 0.6395, 0.8219], ["O", 0.7186, 0.7772, 0.6028], ["O", 0.4341, 0.2267, 0.8676], ["O", 0.9784, 0.4729, 0.8868], ["O", 0.4793, 0.7025, 0.7416], ["O", 0.0217, 0.049, 0.7834], ["O", 0.8654, 0.2321, 0.645], ["Ga", 0.4751, 0.5572, 0.7733], ["Ga", 0.5533, 0.3674, 0.5772], ["Ga", 0.8468, 0.6194, 0.6698], ["Ga", 0.5334, 0.7893, 0.8455], ["O", 0.2836, 0.2603, 0.7868], ["O", 0.8106, 0.4658, 0.964], ["O", 0.5968, 0.2421, 0.6856], ["O", 0.3127, 0.7903, 0.8008], ["Ga", 0.9441, 0.534, 0.529], ["Ga", 0.8802, 0.7363, 0.5826], ["O", 0.0632, 0.2213, 0.7144], ["Mg", 0.8395, 0.8496, 0.8499], ["Ga", 0.6229, 0.8871, 0.9287], ["O", 0.6076, 0.525, 0.5675], ["O", 0.5461, 0.1698, 0.7814], ["O", 0.5607, 0.5218, 0.4792], ["Ga", 0.1629, 0.3226, 0.6816], ["Ga", 0.2162, 0.6623, 0.8146], ["Ga", 0.8323, 0.0984, 0.9167], ["Mg", 0.7971, 0.3575, 0.9185], ["O", 0.2556, 0.7721, 0.6989], ["O", 0.9534, 0.832, 0.6405], ["O", 0.713, 0.2015, 0.8942], ["O", 0.8838, 0.0037, 0.7017], ["O", 0.2944, 0.1747, 0.9385], ["O", 0.085, 0.1959, 0.8654], ["O", 0.4881, 0.2596, 0.5359], ["Ga", 0.8085, 0.8877, 0.6635], ["Ga", 0.3549, 0.0165, 0.5892], ["Ga", 0.1917, 0.5639, 0.5112], ["Mg", 0.3199, 0.756, 0.6376], ["Mg", 0.5109, 0.8615, 0.4997], ["Ga", 0.852, 0.5576, 0.8546], ["O", 0.0685, 0.3996, 0.8004], ["O", 0.5057, 0.4727, 0.7206], ["O", 0.6746, 0.8236, 0.8773], ["O", 0.87, 0.2576, 0.8219], ["Ga", 0.3578, 0.9279, 0.9101], ["O", 0.3016, 0.9914, 0.7581], ["O", 0.8634, 0.5454, 0.7953], ["Ga", 0.6546, 0.3862, 0.7103], ["Ga", 0.0689, 0.9162, 0.6094], ["O", 0.8704, 0.3741, 0.4511], ["O", 0.8795, 0.8154, 0.786], ["O", 0.4793, 0.64, 0.6451], ["O", 0.0796, 0.0716, 0.636], ["O", 0.0386, 0.5182, 0.4787], ["O", 0.5505, 0.7503, 0.5465], ["O", 0.0811, 0.6164, 0.5527], ["O", 0.101, 0.1146, 0.9806], ["O", 0.2583, 0.691, 0.4818], ["O", 0.5096, 0.8024, 0.9594], ["Ga", 0.9451, 0.6725, 0.7656], ["O", 0.9613, 0.8823, 0.5621], ["Ga", 0.1082, 0.1921, 0.5936], ["O", 0.7159, 0.2179, 0.4852], ["O", 0.6858, 0.9945, 0.6408], ["O", 0.9178, 0.602, 0.6179], ["O", 0.4445, 0.3705, 0.6247], ["O", 0.9198, 0.7026, 0.8715], ["Ga", 0.5676, 0.5008, 0.8568], ["O", 0.8588, 0.8686, 0.4475], ["O", 0.9131, 0.2237, 0.9468], ["O", 0.3153, 0.5315, 0.7963], ["Ga", 0.575, 0.6672, 0.5986], ["O", 0.5467, 0.0256, 0.4713], ["O", 0.2365, 0.8933, 0.6025], ["O", 0.8888, 0.8656, 0.9882], ["O", 0.0448, 0.701, 0.9584], ["O", 0.959, 0.1556, 0.5651], ["O", 0.7177, 0.5154, 0.6802], ["Mg", 0.3783, 0.5027, 0.6622], ["O", 0.7342, 0.9996, 0.9541], ["Ga", 0.2183, 0.4115, 0.7725], ["O", 0.742, 0.0314, 0.7793], ["O", 0.1851, 0.6421, 0.8726], ["Mg", 0.0837, 0.5123, 0.6049], ["Ga", 0.8956, 0.0201, 0.5335], ["Ga", 0.3327, 0.626, 0.9053], ["Ga", 0.0871, 0.3675, 0.8603], ["Ga", 0.3165, 0.2785, 0.5279], ["O", 0.264, 0.4351, 0.5384], ["O", 0.5301, 0.2676, 0.952], ["O", 0.6891, 0.2659, 0.5871], ["O", 0.2536, 0.554, 0.9509], ["O", 0.213, 0.5915, 0.646], ["O", 0.9498, 0.4048, 0.565], ["O", 0.1997, 0.4614, 0.7159], ["O", 0.7235, 0.4706, 0.8741], ["Ga", 0.6001, 0.129, 0.5161], ["Ga", 0.5266, 0.966, 0.6635], ["O", 0.2593, 0.1569, 0.5699], ["O", 0.2601, 0.9416, 0.9551], ["O", 0.2476, 0.2136, 0.4801], ["O", 0.6375, 0.625, 0.9891], ["O", 0.9839, 0.0355, 0.485], ["Ga", 0.0406, 0.634, 0.907], ["Ga", 0.1511, 0.6331, 0.7023], ["O", 0.3984, 0.777, 0.8848], ["O", 0.7741, 0.3309, 0.7481], ["O", 0.8173, 0.6436, 0.532], ["O", 0.5107, 0.0051, 0.9103], ["O", 0.5324, 0.4106, 0.8078], ["O", 0.7491, 0.7524, 0.691], ["Ga", 0.253, 0.1827, 0.8809], ["Ga", 0.5766, 0.0084, 0.7684], ["Ga", 0.9674, 0.1349, 0.6763], ["O", 0.3753, 0.3891, 0.9888], ["O", 0.2772, 0.0145, 0.8643], ["Ga", 0.6463, 0.6259, 0.5143], ["O", 0.4881, 0.9979, 0.5511], ["Ga", 0.3614, 0.8266, 0.7407], ["O", 0.8929, 0.0128, 0.8709], ["Ga", 0.9033, 0.3801, 0.7819], ["Ga", 0.9701, 0.1202, 0.8325], ["Mg", 0.2087, 0.1373, 0.7447], ["O", 0.479, 0.8622, 0.621], ["Ga", 0.8578, 0.2839, 0.5862], ["O", 0.4392, 0.0909, 0.6365], ["Ga", 0.4399, 0.2687, 0.8095], ["Mg", 0.7182, 0.2102, 0.7918], ["O", 0.4523, 0.5099, 0.8983], ["O", 0.3791, 0.3855, 0.4472], ["Ga", 0.3268, 0.9544, 0.8136], ["O", 0.9752, 0.6222, 0.7089], ["O", 0.1118, 0.6604, 0.77], ["O", 0.5134, 0.9359, 0.7197], ["O", 0.119, 0.3368, 0.626]]}, "definitions": "The barrier for holes is the channel's valence edge less the insulator's, and that for electrons is the insulator's conduction edge less the channel's. By our own rule, the glass's valence edge passes over one filled level for every 20 anions, which in oxides usually puts it 0.2 to 0.7 eV under the highest, and with nitrogen can put it further. Its conduction edge passes over up to as many empty levels that are spread over fewer than ten atoms.", "notes_on_the_results": {"why_null": "Most of this design's stacks have no gap, so charge can cross their interfaces and pin the line-up. The mean barriers are left null, as are those of each stack with no gap."}, "run_times": ["r²SCAN and HSE06 on the channel's crystal in our DFT code (8 atoms): 26 s on 16 vCPUs (Intel Xeon).", "melt, quench and vibrations of the glass with PET-MAD, 6 runs (120 atoms): 1,311 to 3,586 s each on 4 vCPUs (AMD EPYC, Intel Xeon).", "r²SCAN relaxation of the glass in our DFT code, 6 runs (120 atoms): 123 to 498 s each on 16 vCPUs (AMD EPYC, Intel Xeon).", "levels of the glass in our DFT code, once with HSE06 and twice with dielectric-dependent PBE0, 6 runs (120 atoms): 364 to 600 s each on 16 vCPUs (AMD EPYC).", "melt and quench of the insulator on the channel with PET-MAD, 10 runs (236 atoms): 533 to 1,902 s each on 16 vCPUs (AMD EPYC, Intel Xeon).", "r²SCAN relaxation of the stack in our DFT code, 10 runs (236 atoms): 126 to 363 s each on 16 vCPUs (AMD EPYC, Intel Xeon)."]}